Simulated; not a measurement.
{"formula": "C16H14N4O6", "space_group": "C2/c", "property": "band gap", "method": {"name": "HSE06, without phonons or spin–orbit coupling, but for the values that name the coupling", "program": "dft", "known_error": ""}, "notes": ["Coordinates of k are in the reciprocal axes of the conventional cell."], "structure": {"cell": {"a": 11.36, "b": 10.538, "c": 12.315, "beta": 104.85}, "sites": [["C", "8f", 0.0206, 0.2244, 0.199], ["C", "8f", 0.0212, 0.3638, 0.1976], ["C", "8f", 0.117, 0.3147, 0.9174], ["C", "8f", 0.1223, 0.093, 0.9002], ["C", "8f", 0.1481, 0.3306, 0.8169], ["C", "8f", 0.1516, 0.1032, 0.7986], ["C", "8f", 0.1644, 0.2233, 0.7557], ["C", "8f", 0.1952, 0.2301, 0.6441], ["H", "8f", 0.0803, 0.1835, 0.0355], ["H", "8f", 0.0994, 0.3923, 0.9687], ["H", "8f", 0.1097, 0.0032, 0.9384], ["H", "8f", 0.1344, 0.4151, 0.6171], ["H", "8f", 0.158, 0.4262, 0.7886], ["H", "8f", 0.1606, 0.0192, 0.7509], ["H", "8f", 0.2011, 0.3492, 0.5159], ["O", "8f", 0.0464, 0.1396, 0.1366], ["O", "8f", 0.0469, 0.4441, 0.1336], ["O", "8f", 0.2338, 0.1337, 0.6068], ["N", "8f", 0.1053, 0.1978, 0.956], ["N", "8f", 0.1785, 0.3414, 0.5911]], "relaxed_in": "r²SCAN+rVV10", "starting_structure": "a measured one from the Crystallography Open Database"}, "values": {"band_gap_eV": 2.34, "gap_type": "indirect", "valence_top_at": "zone-boundary point k = (1, 0, 0)", "conduction_bottom_at": "Γ", "least_direct_gap_eV": 2.41, "least_direct_gap_at": "Γ", "band_gap_with_spin_orbit_eV": 2.34}, "ground_state": {"method": "r²SCAN+rVV10", "program": "dft", "energy_above_hull_meV_per_atom": 230, "band_gap_eV": 1.29, "magnetic_order": "none"}, "notes_on_the_results": {"notes": ["Spin–orbit coupling doesn't change the gap in r²SCAN on this structure, and so is taken not to change HSE06's.", "The remaining notes are on the crystal's structure and ground state.", "Its volume ends 6% smaller than in the measured structure from which it began. The calculation leaves out thermal and zero-point expansion."]}, "run_times": {"this_property": ["HSE06 single point with band energies (80 atoms, 18 k-points, bands at 4 k-points): 42 s on 32 vCPUs (Intel Xeon).", "r²SCAN single point, 2 runs (80 atoms): 10 s (16 k-points) and 25 s (60 k-points) on 16 vCPUs (Intel Xeon).", "r²SCAN single point with band energies, 2 runs (80 atoms, 16 k-points): 18 s (bands at 28 k-points) and 22 s (bands at 52 k-points) on 16 vCPUs (Intel Xeon).", "r²SCAN+SOC single point with band energies (80 atoms, 16 k-points, with a search for the band edges over many further k-points): 64 s on 16 vCPUs (Intel Xeon).", "Together these used 59 vCPU-minutes.", "Of these, the runs added for a study of the band edges with spin–orbit coupling (methods run: r²SCAN, r²SCAN+SOC) used 37 vCPU-minutes.", "A calculation may also rest on runs that weren't added for it."]}}